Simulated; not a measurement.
{"formula": "SrTaAsO6", "space_group": "P312", "property": "dielectric response", "method": {"name": "r²SCAN perturbation theory, at 0 K", "program": "dft", "known_error": "In our tests against measurements, in r²SCAN, electronic permittivities under 5, in transition metals' compounds, were typically 10% off (4 crystals), and static ones under 20 were 4% off (85, mostly measured at room temperature)."}, "notes": ["The indices and the reflectance, at normal incidence, hold well below the gap and above the vibrations, and the polarisability is by Clausius and Mossotti's relation. A single permittivity is a mean over directions, and the single index and the reflectance follow from the mean electronic permittivity. The principal indices are listed lowest first, and the birefringence is their spread.", "Tensors have x along a and y in the plane of a and b, and a Born tensor is that of the atom at its site's listed position, with a row for each direction of the field.", "The listed frequencies are harmonic, at Γ and transverse, with each degenerate set given once. Stability away from Γ wasn't calculated.", "The static permittivity is for a cell that keeps its shape, so it leaves out any part from a piezoelectric strain.", "The values leave out spin–orbit coupling.", "The remaining notes are on the crystal's structure and ground state.", "In a wide-gap oxide of Ti, V, Nb, Ta, Mo or W, the gap in r²SCAN is typically 0 to 15% below the measured edge of absorption, by our tests."], "caution": "Some of these results are doubtful; see the notes after them.", "structure": {"cell": {"a": 5.128, "c": 5.345}, "sites": [["Sr", "1a", 0, 0, 0], ["Ta", "1d", "1/3", "2/3", 0.5], ["As", "1f", "2/3", "1/3", 0.5], ["O", "6l", 0.3939, 0.0208, 0.3023]], "relaxed_in": "r²SCAN", "starting_structure": "a calculated one from the Alexandria database"}, "values": {"static_permittivity": 13.5, "electronic_permittivity": 3.61, "ionic_permittivity": 9.85, "refractive_index": 1.9, "principal_refractive_indices": [1.714, 1.985, 1.985], "birefringence": 0.271, "reflectance_below_the_gap": 0.096, "electronic_polarisability_Å3_per_formula_unit": 13.5, "static_permittivity_tensor": [[14.7, 0, 0], [0, 14.7, 0], [0, 0, 10.9]], "electronic_permittivity_tensor": [[3.94, 0, 0], [0, 3.94, 0], [0, 0, 2.94]], "born_charges_e": [{"site": "Sr", "mean": 2.7, "tensor": [[2.43, 0, 0], [0, 2.43, 0], [0, 0, 3.23]]}, {"site": "Ta", "mean": 5.5, "tensor": [[6.5, 0, 0], [0, 6.5, 0], [0, 0, 3.5]]}, {"site": "As", "mean": 4.46, "tensor": [[5.45, 0, 0], [0, 5.45, 0], [0, 0, 2.5]]}, {"site": "O", "mean": -2.11, "tensor": [[-1.59, 0.35, -0.45], [0.21, -3.21, 0.24], [-0.49, 0.19, -1.54]]}], "infrared_active_frequencies_cm-1": [78, 124, 145, 222, 269, 270, 361, 473, 483, 547, 575, 618, 669], "permittivity_that_each_adds": [1.35, 1.27, 0.83, 0.33, 2.26, 0.05, 1.08, 2.14, 0.09, 0.24, 0.03, 0.18, 0.01], "other_optical_frequencies_cm-1": [321, 672, 768], "highest_polar_longitudinal_frequency_cm-1": 721}, "ground_state": {"method": "r²SCAN", "program": "dft", "energy_above_hull_meV_per_atom": 71, "magnetic_order": "none"}, "notes_on_the_results": {"notes": ["The k-mesh may be coarse for the vibrations. It wasn't refined further, since a small error in their forces would change the static permittivity by under 4%.", "Of the 9.85 that the ions add to the mean permittivity, 2.26 comes from the vibration at 269 cm⁻¹ (kinetic energy 62% O and 31% Ta), 2.14 from that at 473 cm⁻¹ (87% O and 11% As) and 1.35 from that at 78 cm⁻¹ (43% As, 35% Ta and 20% O). The polar vibrations' mean frequency, weighted by what each adds and taken over inverse squares, is 157 cm⁻¹.", "The lowest optical vibration's kinetic energy is 43% As, 35% Ta and 20% O, and the highest one's 100% O."]}, "run_times": {"this_property": ["r²SCAN DFPT Γ-point phonons, permittivity and Born charges with their ground state (9 atoms, 81 k-points, further k-points of its own for the field's response): 10 s on 16 vCPUs (AMD EPYC)."]}}